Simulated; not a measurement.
{"formula": "Sr2AgIn", "space_group": "P2_1/m", "property": "orbital make-up of the electronic states", "method": {"name": "r²SCAN, with Löwdin's projections of the states", "program": "our DFT code", "known_error": "In our tests on 61 crystals, our DFT code and VASP agreed within 0.05 eV on a centre and 1 point on a share nine times in ten, but another choice of orbitals often changes a share by 10 to 60% of itself, and typically moves a centre by 0.1 eV, or by 0.3 for an early metal's d and 0.7 for a metal's p."}, "notes": ["Our DFT code projects the states on free atoms' orbitals, made orthogonal by Löwdin's method, and our own script averages over energy, so counts and shares are approximate.", "A shell's centre is the mean energy of the middle 80% of its filled states, over all its element's atoms, and its marks are the means around their 10% and 90% points. Its count includes its share of the bonds, so a formally empty shell has one too.", "Energies are from the Fermi level, and states are counted down to −12 eV, or −17 for In 5s and In 5p. A shell may have gaps between its marks, so its centre is a mean and needn't be a level. Weight in a distant band can pull a mark far out, and the centre too.", "Densities of states are of both spins, and are converged to about 5%, except beside narrow peaks and in dips. Those at the Fermi level are averaged over about 0.1 eV, so beside a steep edge they take in its tail.", "The rest of the states lies in shells that aren't named, such as most elements' outer s, or in no orbital, as between the atoms. Most metals' empty p shells aren't projected on, so their neighbours' counts and shares take in part of that weight.", "The empty d shell of Sr is projected on for the shares, and not for the counts.", "The d shell of Sr is wide enough to take in part of the neighbours' states, so its weight at the Fermi level can be too high.", "These states are calculated without spin–orbit coupling, which would split In 5p."], "structure": {"cell": {"a": 6.268, "b": 4.959, "c": 9.22, "beta": 106.51}, "sites": [["Sr", "2e", 0.2113, 0.25, 0.4324], ["Sr", "2e", 0.7148, 0.25, 0.9257], ["Ag", "2e", 0.1651, 0.25, 0.7814], ["In", "2e", 0.6529, 0.25, 0.2789]], "relaxed_in": "r²SCAN", "starting_structure": "a calculated one from the Alexandria database"}, "values": {"filled_shells": {"Ag 4d": {"electrons_per_atom": 9.9, "centre_eV": -4.88, "lower_mark_eV": -5.1, "upper_mark_eV": -4.6}, "In 5s": {"electrons_per_atom": 1.6, "centre_eV": -5.29, "lower_mark_eV": -6.3, "upper_mark_eV": -2.2}, "In 5p": {"electrons_per_atom": 3.4, "centre_eV": -1.12, "lower_mark_eV": -3.3, "upper_mark_eV": -0.2}}, "states_at_the_fermi_level_per_eV_per_atom": 0.65, "mean_states_per_eV_per_atom_in_ranges_from_the_fermi_level": {"−1.5 to 0 eV": 0.6, "−0.3 to 0 eV": 0.88, "0 to 0.3 eV": 0.54, "0 to 1.5 eV": 0.72}, "shares_at_the_fermi_level_percent": {"In 5p": 46, "Sr 4d": 39, "Ag 4d": 2, "In 5s": 1, "the rest": 12}, "states_at_the_fermi_level_per_eV_per_atom_of_its_element": {"Sr 4d": 0.51, "Ag 4d": 0.049, "In 5s": 0.022, "In 5p": 1.18}}, "ground_state": {"method": "r²SCAN", "program": "our DFT code", "energy_above_hull_meV_per_atom": 43, "magnetic_order": "none"}, "notes_on_the_results": {"notes": ["Within 1.5 eV of the Fermi level the density of states, per eV and atom and averaged over about 0.1 eV, is highest (0.96) at −0.20 eV. Within 1.5 eV of the Fermi level it is lowest (0.35) at −1.00 eV."]}, "run_times": {"this_property": ["Our DFT code, r²SCAN single point with density of states, 2 runs (8 atoms, 168 k-points, 1,144-point k-mesh for the density of states): 32 to 36 s each on 16 vCPUs (AMD EPYC).", "Of these, the runs added for the analysis of the shells (methods run: r²SCAN) used 8.5 vCPU-minutes.", "Of these, the runs added for the analysis of the Fermi level (methods run: r²SCAN) used 9.6 vCPU-minutes.", "A calculation may also rest on runs that weren't added for it."]}}